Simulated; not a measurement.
{"formula": "Ba2ScTaO6", "space_group": "Fm-3m", "property": "doping limits", "method": {"name": "r²SCAN supercells of the charged native defects, at one k-point, corrected for their size, and set against HSE06's band edges", "program": "VASP 6.6.1, with our DFT code for the band edges and the permittivity, and pydefect 0.10.1 for the correction", "known_error": "Where two crystals' limits differed by 0.75 eV or more, the one with the lower value had reached the higher measured carrier density in 26 of 26 p-type pairs, mostly against three oxides, and 36 of 47 n-type ones, and in wide gaps the limits can be too hopeful by 0.7 eV or more."}, "notes": ["A limit is the Fermi level at which the first of these native defects costs nothing, and says nothing of whether a dopant dissolves or is shallow.", "The remaining notes are on the crystal's structure and ground state.", "In a wide-gap oxide of Ti, V, Nb, Ta, Mo or W, the gap in r²SCAN is typically 0 to 15% below the measured edge of absorption, by our tests."], "structure": {"cell": {"a": 8.237}, "sites": [["Ba", "8c", 0.25, 0.25, 0.25], ["Sc", "4a", 0, 0, 0], ["Ta", "4b", 0.5, 0.5, 0.5], ["O", "24e", 0.2574, 0, 0]], "relaxed_in": "r²SCAN", "starting_structure": "a calculated one from the Materials Project"}, "values": {"host_band_gap_eV": 4.66, "p_type_limit_above_valence_band_eV": 1.0, "n_type_limit_below_conduction_band_eV": 0.04, "growth_for_these_limits": "the best for each doping"}, "ground_state": {"method": "r²SCAN", "program": "our DFT code", "energy_above_hull_meV_per_atom": 0, "magnetic_order": "none"}, "notes_on_the_results": {"notes": ["The limits are from vacancies of Ba, Sc, Ta and O; interstitial Ba, Sc, Ta and O; the antisites O on Ba, O on Sc, O on Ta, Ba on O, Sc on O, Sc on Ba, Ta on O, Ta on Ba, Ta on Sc, Ba on Sc and Sc on Ta. Net charges are in brackets, with any spin. With its electrons paired, each is taken at its usual charges, or, if it has none, at growing charges of both signs, up to one that is too great for it, and beyond 4 only as far as its ions' full charges lead. Unpaired electrons are tried where one of those states has a level for them. A listed state needn't be the defect's stable one anywhere in the gap, and at a high charge may include carriers that the host traps beside it. The supercell has 60 atoms, and its images lie 10.1 Å apart. There, at one mean-value k-point, away from Γ, VASP relaxed 104 defect structures with PBEsol, and then, with r²SCAN, each defect's best at each charge that it held. A relaxation stops, often at its first step in the second functional, once it is predicted to gain under 4 meV more in the first or 8 meV in the second, and that gain is counted. One that runs out of steps may have up to 50 meV left. The size correction (after Kumagai and Oba) uses a static permittivity of 38.", "Aligned by the mean electrostatic potential, HSE06's valence-band top lies 0.72 eV below r²SCAN's, and its conduction-band bottom 0.35 eV above r²SCAN's, whose gap is 3.59 eV with the supercell's settings. These values leave out spin–orbit coupling, which narrows the ground state's gap by 0.07 eV. HSE06 can make a gap this wide too narrow, and both limits too hopeful. In our tests the limits were up to 0.7 eV too hopeful in main-group oxides and nitrides, and the gaps fell shortest in salts, while those of titanates and a tantalate were about right. The chemical potentials are bounded by the crystal's competing phases, calculated in our DFT code with r²SCAN at 0 K, and by O₂ at 1000 K and 1 bar, with free energies from CODATA and the NIST-JANAF tables. Any lower form of its own formula is ignored.", "p-type limit: 1.00 eV, counted from the valence-band top into the gap. With the Fermi level there, Ta on Sc (2+) costs nothing. This is in the growth that favours p-type doping most, with chemical potentials, counted from the elements at 0 K, of −4.50 eV for Ba, −8.24 eV for Sc, −11.17 eV for Ta and −1.10 eV for O, in equilibrium with O₂ gas at 1000 K and 1 bar, solid Ba₃Sc₄O₉ (structure by analogy) and solid Ba₃Sc₂O₆ from OQMD. The limit depends on how stable solid Ba₃Sc₄O₉ and solid Ba₃Sc₂O₆ really are, for which only a predicted structure was used.", "In that growth, with the Fermi level at the valence-band top, the formation energies, in the order in which the donors would pin it, are −1.99 eV for Ta on Sc (2+), −1.49 eV for the O vacancy (2+), 0.73 eV for Sc on O (5+), 3.79 eV for Ta on O (7+), 1.83 eV for interstitial Sc (3+), 3.38 eV for interstitial Ta (5+), 3.07 eV for Ba on O (4+), 5.16 eV for Ta on O (6+, spin 1/2), 2.72 eV for Ta on Ba (3+), 3.69 eV for Sc on O (4+, spin 1/2), 7.30 eV for Ta on O (5+), 5.91 eV for interstitial Ta (4+, spin 1/2), 1.75 eV for the O vacancy (+, spin 1/2), 1.91 eV for Sc on Ba (+), 6.97 eV for Ba on O (3+, spin 1/2), 7.41 eV for Sc on O (3+), 10.23 eV for Ta on O (4+, spin 1/2), 5.47 eV for interstitial Sc (2+, spin 1/2), 2.85 eV for Ta on Sc (+, spin 1/2), 5.71 eV for Ta on Ba (2+, spin 1/2), 6.33 eV for interstitial Ba (2+), 13.45 eV for Ta on O (3+, spin 1), 11.01 eV for Ba on O (2+), 11.05 eV for Sc on O (2+, spin 1/2), 5.98 eV for O on Sc (+), 6.95 eV for O on Ta (+, spin 1), 17.04 eV for Ta on O (2+, spin 1/2), 15.24 eV for Sc on O (+, spin 1) and 20.95 eV for Ta on O (+, spin 2). Ta on Sc (2+) has 6 O at 2.01 Å, where Sc had 6 O at 2.12 Å.", "n-type limit: 0.04 eV, counted from the conduction-band bottom into the gap. With the Fermi level there, the Sc vacancy (3−) and Sc on Ta (2−) cost nothing. By HSE06's edges that is too near the edge to tell whether n-type doping is hindered. This is in the growth that favours n-type doping most, with chemical potentials, counted from the elements at 0 K, of −0.28 eV for Ba, −2.93 eV for Sc, 0.00 eV for Ta and −5.25 eV for O, in equilibrium with elemental Ta and solid Ba₅Ta₂O₁₀ (structure by analogy).", "In that growth, with the Fermi level at the conduction-band bottom, the formation energies, in the order in which the acceptors would pin it, are −0.13 eV for the Sc vacancy (3−), −0.09 eV for Sc on Ta (2−), 2.74 eV for the Ta vacancy (5−), 1.46 eV for the Ba vacancy (2−), 4.54 eV for O on Ba (4−), 5.86 eV for the Ta vacancy (4−, spin 1/2), 3.00 eV for interstitial O (2−), 9.48 eV for O on Ta (5−), 6.43 eV for O on Ba (3−, spin 1/2), 6.61 eV for O on Sc (3−), 2.78 eV for Ba on Sc (−), 11.95 eV for O on Ta (4−, spin 1/2), 3.67 eV for Sc on Ta (−, spin 1/2), 8.02 eV for O on Ba (2−), 14.11 eV for O on Ta (3−), 9.56 eV for Ta on O (2−, spin 1/2), 9.77 eV for O on Sc (2−, spin 1/2), 5.07 eV for interstitial O (−, spin 1/2), 16.50 eV for O on Ta (2−, spin 1/2), 9.15 eV for Ta on O (−, spin 1), 10.01 eV for Sc on O (−), 12.74 eV for O on Sc (−, spin 1) and 19.84 eV for O on Ta (−, spin 1). Where a defect costs more at a greater charge, by these energies it never takes that charge with the Fermi level in the gap. For O on Sc (5−) and O on Ta (7−) there is only a rough estimate from PBEsol, by which each would pin the Fermi level later. Around the Sc vacancy (3−), its 6 nearest O (at first 2.12 Å away) move about 0.15 Å outwards.", "Interstitial Ba (3+), O on Ba (2+), O on Ba (+), O on Sc (3+), O on Sc (2+), O on Ta (3+) and O on Ta (2+) are left out, since each doesn't hold that charge here, and takes electrons from the valence band or from distant atoms. Ba on O (2−), Ba on O (−), Sc on O (3−), Sc on O (2−) and Ta on O (3−) are left out, since each doesn't hold that charge here, and gives electrons to the conduction band or to distant atoms. Whether a defect holds a charge was tested only in PBEsol or r²SCAN, so a state that is left out might be held with the Fermi level between r²SCAN's band edge and HSE06's. The n-type limit lies beyond r²SCAN's own band edge, so such a state could pin the Fermi level sooner. A hole or an electron in a wide orbital that is made of a band's own states is taken to move with that band's edge from r²SCAN to HSE06. The formation energies above include that change, which is 0.35 eV for Ta on Sc (+, spin 1/2) and 0.35 eV for Ta on O (2−, spin 1/2)."]}, "run_times": {"this_property": ["Our DFT code, HSE06 single point (10 atoms, 4×4×4 k-mesh): 11 s on 16 vCPUs (AMD EPYC).", "Our DFT code, r²SCAN single point with band energies (10 atoms, 5×5×5 k-mesh, bands at 4 k-points): 7 s on 4 vCPUs (AMD EPYC).", "Our DFT code, r²SCAN DFPT Γ-point phonons, permittivity and Born charges with their ground state (10 atoms, 4×4×4 k-mesh, further k-points of its own for the field's response): 33 s on 4 vCPUs (AMD EPYC).", "pydefect, finite-size charge corrections, 165 runs: 2 to 5 s each on 4 vCPUs, summing to 6.2 min.", "Its runs, timed or not, include those on the perfect crystal, and any on an element, but not those behind its hull of competing phases."]}}